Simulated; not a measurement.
{"formula": "NaZnF3", "space_group": "Cmcm", "property": "effective masses", "method": {"name": "r²SCAN without spin–orbit coupling or phonons, as the bare bands' conductivity masses, averaged over each edge's carriers at 300 K", "program": "The DFT code and BoltzTraP2 26.3.1", "known_error": "We have no test on bands as narrow as its holes', whose masses depend strongly on the functional, and whose real carriers often hop as small polarons, while in our tests the electrons' masses of 12 semiconductors were 8% off HSE06's."}, "notes": ["A carrier's mass is the harmonic mean over directions.", "The distance to the next band is the least at one k-point, among the states within 0.1 eV of the edge.", "Coordinates of k are in the reciprocal axes of the conventional cell.", "The remaining notes are on the crystal's structure and ground state.", "The gap of a halide in r²SCAN is typically 25 to 35% too narrow, by our tests."], "values": {"electron_mass_mₑ": 0.53, "electron_masses_by_direction_mₑ": {"along a": 0.49, "along c": 0.52, "along b": 0.56}, "electron_density_of_states_mass_mₑ": 0.52, "effective_density_of_conduction_states_at_300_K_per_cm3": 9.5e+18, "conduction_bottom_at": "Γ", "distance_to_the_next_conduction_band_eV": 2.56, "hole_mass_mₑ": 3.2, "hole_masses_by_direction_mₑ": {"along c": 1.1, "along a": 33, "along b": 44}, "hole_density_of_states_mass_mₑ": 14, "effective_density_of_valence_states_at_300_K_per_cm3": 1.3e+21, "valence_top_at": "near k = (0.41, 0, 0)", "distance_to_the_next_valence_band_eV": 0.16}, "structure": {"cell": {"a": 3.034, "b": 10.03, "c": 7.408}, "sites": [["Na", "4c", 0, 0.2541, 0.25], ["Zn", "4a", 0, 0, 0], ["F", "4c", 0, 0.9229, 0.25], ["F", "8f", 0, 0.3697, 0.5598]], "relaxed_in": "r²SCAN", "starting_structure": "a calculated one from the Materials Cloud three-dimensional crystals database, as copied in the data set Massive Atomic Diversity"}, "ground_state": {"method": "r²SCAN", "program": "dft", "energy_above_hull_meV_per_atom": 13, "magnetic_order": "none"}, "notes_on_the_results": {"notes": ["The remaining notes are on the crystal's structure and ground state.", "The crystal lies 13 meV per atom above another structure of this formula, a measured one (COD 1546378) in space group Pnma."]}, "run_times": {"this_property": ["r²SCAN single point with band energies, 3 runs (10 atoms, 96 k-points): from 6 s (bands at 4 k-points) to 9 s (bands at 88 k-points) on 4 vCPUs (AMD EPYC), summing to 21 s.", "r²SCAN single point with band energies, 4 runs (10 atoms, 96 k-points): from 6 s (bands at 292 k-points) to 11 s (bands at 320 k-points) on 16 vCPUs (AMD EPYC), summing to 31 s.", "BoltzTraP2, band interpolation and Boltzmann transport (10 atoms, 4 bands, 593 irreducible k-points): 29 s on 4 vCPUs (Intel Xeon).", "Together these used 12 vCPU-minutes."]}}